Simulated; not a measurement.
{"formula": "Ba3MgTa2O9", "space_group": "P-3m1", "property": "point defect", "of": {"defect": "Al on Mg's site"}, "method": {"name": "r²SCAN supercell at one k-point, searched from several starting structures in PBEsol, corrected for its size, and set against HSE06's band edges", "program": "VASP 6.6.1, with our DFT code for the band edges and the permittivity, and pydefect 0.10.1 for the correction"}, "notes": ["Charges from +1 to −1 were calculated, in a supercell of 90 atoms whose images lie 10.0 Å apart. There, at one mean-value k-point, away from Γ, VASP relaxed nine defect structures with PBEsol, and then, with r²SCAN, the best at each charge that the defect held. A relaxation stops, often at its first step in the second functional, once it is predicted to gain under 4 meV more in the first or 8 meV in the second, and that gain is counted. One that runs out of steps may have up to 50 meV left. The size correction (after Kumagai and Oba) uses a static permittivity of 23 to 30 by axis.", "Only the nearest neighbours are listed, so longer bonds may be left out. In such a compound of Ta, HSE06's gap may be too wide as well as too narrow, and the levels' depths err with it. The edges' error also passes into the formation energies of charged states, and of those with a shallow or localised carrier.", "The remaining notes are on the crystal's structure and ground state.", "In a wide-gap oxide of Ti, V, Nb, Ta, Mo or W, the gap in r²SCAN is typically 0 to 15% below the measured edge of absorption, by our tests."], "caution": "Some of these results are doubtful; see the notes after them.", "values": {"host_band_gap_eV": 4.86, "stable_charges": [1, 0], "further_charges_may_be_stable": true, "transition_levels": [{"charges": "+1/0", "above_valence_band_eV": null, "below_conduction_band_eV": null}], "formation_energy_with_fermi_level_at_valence_band_top_eV": {"+1": -3.91, "0": null}, "formation_energy_with_fermi_level_in_mid_gap_eV": -1.48, "growth_for_these_energies": {"favours_the_defect": "most", "chemical_potentials_from_elements_at_0_K_eV": {"Al": -1.16, "Mg": -1.93}, "in_equilibrium_with": ["elemental Ta", "solid Ba₅Ta₄O₁₅ from the Materials Project", "solid Ba₂AlTaO₆ from Alexandria"]}, "unpaired_electrons": {"+1": 0, "0": 1}}, "structure": {"cell": {"a": 5.781, "c": 7.103}, "sites": [["Ba", "1a", 0, 0, 0], ["Ba", "2d", "1/3", "2/3", 0.3363], ["Mg", "1b", 0, 0, 0.5], ["Ta", "2d", "1/3", "2/3", 0.823], ["O", "3e", 0.5, 0, 0], ["O", "6i", 0.1719, 0.8281, 0.6752]], "relaxed_in": "r²SCAN", "starting_structure": "a measured one from the Crystallography Open Database"}, "ground_state": {"method": "r²SCAN", "program": "our DFT code", "energy_above_hull_meV_per_atom": 0, "magnetic_order": "none"}, "notes_on_the_results": {"notes": ["Aligned by the mean electrostatic potential, HSE06's valence-band top lies 0.75 eV below r²SCAN's, and its conduction-band bottom 0.28 eV above r²SCAN's, whose gap is 3.83 eV with the supercell's settings. These values leave out spin–orbit coupling, which narrows the ground state's gap by 0.09 eV. Unless it is said below, a deep level stays put while those edges move, so its depth changes by that edge's shift.", "It isn't known whether the defect can turn negative.", "At a charge of +1, it has 6 O at 2.00 to 2.03 Å, where Mg had 6 O at 2.12 Å. At a charge of 0 the defect has the localised electron. 46% of its orbital is on one Ta, with 19% in all on two more Ta nearby. The first Ta's 6 bonds to O, of 1.93 to 2.08 Å, change by between −0.01 and +0.08 Å.", "The following capture's numbers are only for information, and aren't settled, since the energy of one of its two charges isn't. At a charge of 0 the defect can capture a hole from the valence-band top, which frees 4.63 eV. The atoms then move, by 1.1 amu^½ Å in mass-weighted distance, and give 0.49 eV to phonons, so the emission peaks at 4.14 eV. Of that relaxation, 0.22 eV is the correction for the cell's size, mostly for the ions' polarisation beyond it. The motion and its forces are only those within the cell. By the forces that set off that motion, the phonons' mean energy is 80 meV, and so the Huang–Rhys factor is 6.1. That makes the band 0.46 eV wide at half its height in the cold, and 0.49 eV at 300 K. The two states' parabolas cross 8.8 eV up, which is the classical barrier to capture without light. Any error in HSE06's gap passes into these energies.", "At a charge of −1 the extra electrons spread widely from each of the search's usual starting structures that settled in PBEsol, whose conduction band lies too low. So three distorted starting structures were relaxed again at a k-point where that band lies 0.14 eV higher. None gave a settled structure with those electrons localised in the gap. A DX centre isn't ruled out.", "At a charge of 0 the electron is loosely trapped. In our tests such ones came out up to 1.1 eV deeper than in HSE06, so that charge's energy and levels aren't settled.", "These numbers aren't settled, and are only for information. With the Fermi level at the valence-band top, the formation energy came out at 0.72 eV at a charge of 0. A localised carrier's energy is from an orbital of the distorted cell without it, and moves with its band edge from r²SCAN to HSE06. Counted from the valence-band top, the runs put the level (+1/0) at 4.63 eV.", "O₂ is taken as no richer than at 1000 K and 1 bar, and all else is at 0 K. With the Fermi level less than 3.91 eV above the valence-band top its energy is below zero, so it would form until it had pushed the Fermi level back."], "on_the_method": {"known_error": "Twenty donors' levels were 0.15 eV from measured ones on average, but the seven deeper than 0.1 eV were 0.4 off and the worst 1.4; formation energies were 0.5 eV off for Schottky and Frenkel pairs, nearly all in halides, and a like calculation of neutral oxygen vacancies was 0.8 eV off."}}, "run_times": {"this_property": ["Our DFT code, r²SCAN single point (15 atoms, 4×4×4 k-mesh): 9 s on 4 vCPUs (AMD EPYC).", "Our DFT code, HSE06 single point with band energies (15 atoms, 36 k-points, bands at 1 k-point): 26 s on 16 vCPUs (AMD EPYC).", "Our DFT code, r²SCAN single point with band energies (15 atoms, 100 k-points, bands at 4 k-points): 12 s on 4 vCPUs (AMD EPYC).", "Our DFT code, r²SCAN DFPT Γ-point phonons, permittivity and Born charges with their ground state (15 atoms, 4×4×4 k-mesh, further k-points of its own for the field's response): 30 s on 16 vCPUs (AMD EPYC).", "pydefect, finite-size charge corrections, 11 runs: 2 to 3 s each on 4 vCPUs, summing to 27 s.", "Its runs, timed or not, include those on the perfect crystal, and any on an element, but not those behind its hull of competing phases."]}}